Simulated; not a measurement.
{"material": "monolayer ZrSe₂ on Pd(111)", "family": "contacts to monolayer semiconductors", "design": {"channel": "ZrSe2", "contact": "Pd", "face": null}, "system": "monolayer ZrSe₂ on Pd(111)", "channel": "ZrSe₂", "contact": "Pd", "contact_structure": "fcc", "contact_face": "(111)", "method": "One unstrained sheet on a slab of the contact, relaxed in r²SCAN+rVV10 by our DFT code, with 0.1 eV of Gaussian smearing, from a structure that the learned potential PET-MAD had chosen and relaxed. The free sheet's HSE06 band edges, with spin–orbit shifts from r²SCAN in VASP, are placed by the electrostatic potential at the sheet's innermost atoms. The values are the cells' weighted mean.", "check_against_measurements": {"summary": "Against published spectra of 18 monolayers on clean conductors (such as those of Bruix et al.), hole barriers were 0.20 eV off (root mean square, and 0.64 at worst), and the change from one channel to another 0.13 eV off, while three monolayer transistors' electron barriers (Xing et al. and Liu et al.) were 0.16 to 0.63 eV under the calculated ones. The change from one contact to another is much less sure: in those spectra it was 0.23 eV off, no better than predicting no change (0.20), and in devices, mostly of thicker flakes that were calculated as one sheet, it was 0.34 eV off against 0.42, a gain that rests on one laboratory's series, with only 5 of 14 large calculated changes measured at half their size or more. One more measured contact gave no result, as its relaxation didn't settle. A later comparison, with one spectrum each of MoSSe, WSSe, PtTe₂, phosphorene, arsenene and PbI₂ (such as that of Sakano et al.), was worse: their hole barriers were 0.38 eV off (0.73 for phosphorene), and a change of channel 0.41 eV, against 0.73 for predicting none. Beyond those, only the dichalcogenides of Mo and W, PtSe₂, InSe and GaSe were compared. The other properties, the metallic compounds and most of the other contacts weren't.", "properties": {"electron barrier": {"bar": "missed, with an error of 0.23 eV in a change of contact in spectra, against 0.20 for predicting no change, though it met the bar in devices and, over all the spectra, for a change of channel", "least_change_taken_as_resolved": "0.45 eV"}, "hole barrier": {"bar": "missed, with an error of 0.23 eV in a change of contact in spectra, against 0.20 for predicting no change, though it met the bar in devices and, over all the spectra, for a change of channel", "least_change_taken_as_resolved": "0.45 eV"}}, "failed": {"a barrier's change between two contacts, against spectra": "an error in a change of 0.23 eV, against a bar of 0.40 and 0.20 for predicting no change, though it beat that against devices"}}, "limits": "This is an ideal, clean and static contact to an undoped sheet, unlike a metal that is evaporated straight onto one. The free sheet's edges are moved rigidly, which leaves out the contact's screening of the gap and the mixing of their states. Barriers read from transistors can be far lower. Only pure Fe, Co and Ni have spin, and no charge density wave is looked for, though a contact's free top layer can relax into one. The sheet can shift one thin slab's work function by up to about 0.3 eV.", "caution": "Some of these results are doubtful; see the notes after them.", "definitions": "The electron barrier is the sheet's conduction edge less the Fermi level, and the hole barrier the Fermi level less its valence edge. The spacing is between the two facing planes of atoms. The work of separation parts the two without letting either relax.", "free_sheet": {"structure": "1T", "lattice_A": [3.792, 3.792], "ionisation_energy_eV": 6.015, "electron_affinity_eV": 4.972}, "values": {"electron_barrier_eV": 0.436, "hole_barrier_eV": 0.606, "work_function_of_slab_underside_eV": 5.298, "vacuum_level_change_on_adding_sheet_eV": -0.086, "rigid_work_of_separation_J_per_m2": 1.323, "spacing_between_outer_planes_A": 2.25}, "cells": [{"contact_thickness": "4 planes", "contact_strains": [0.0119, 0.0119], "area_A2": 87.18, "weight": 0.5, "values": {"electron_barrier_eV": 0.451, "hole_barrier_eV": 0.591, "work_function_of_slab_underside_eV": 5.312, "vacuum_level_change_on_adding_sheet_eV": -0.081, "rigid_work_of_separation_J_per_m2": 1.299, "spacing_between_outer_planes_A": 2.253}, "largest_force_eV_per_A": 0.029, "structure_from_learned_potential": {"cell_A": [[-1.896, 9.853, 0.0], [-7.585, -6.568, 0.0], [0.0, 0.0, 26.094]], "symbols": ["Zr", "Se", "Se", "Zr", "Se", "Se", "Zr", "Se", "Se", "Zr", "Se", "Se", "Zr", "Se", "Se", "Zr", "Se", "Se", "Zr", "Se", "Se", "Pd", "Pd", "Pd", "Pd", "Pd", "Pd", "Pd", "Pd", "Pd", "Pd", "Pd", "Pd", "Pd", "Pd", "Pd", "Pd", "Pd", "Pd", "Pd", "Pd", "Pd", "Pd", "Pd", "Pd", "Pd", "Pd", "Pd", "Pd", "Pd", "Pd", "Pd", "Pd", "Pd", "Pd", "Pd", "Pd", "Pd", "Pd", "Pd", "Pd", "Pd", "Pd", "Pd", "Pd", "Pd", "Pd", "Pd", "Pd", "Pd", "Pd", "Pd", "Pd"], "positions_A": [[-12.412, -2.467, 17.382], [-12.412, -0.296, 19.001], [-10.38, -1.398, 16.032], [-14.272, 0.859, 17.454], [-14.33, 3.044, 18.995], [-12.405, 1.925, 15.793], [-10.555, 0.85, 17.463], [-10.479, 3.046, 18.993], [-8.691, 1.917, 15.833], [-12.402, 4.077, 17.444], [-12.518, 6.25, 19.088], [-10.534, 5.355, 16.028], [-6.726, 0.851, 17.383], [-6.718, 3.027, 18.952], [-4.784, 1.873, 15.827], [-8.596, 4.118, 17.37], [-8.507, 6.237, 19.087], [-6.682, 5.28, 15.83], [-10.509, 7.408, 17.821], [-10.501, 9.722, 19.094], [-8.721, 8.412, 16.03], [0.018, 0.008, 13.764], [-1.169, 2.526, 13.677], [-2.768, 0.274, 13.784], [-4.401, -2.03, 13.772], [-6.0, -4.312, 13.696], [-2.337, 5.055, 13.678], [-3.945, 2.803, 13.698], [-5.559, 0.517, 13.758], [-7.15, -1.768, 13.676], [-3.484, 7.566, 13.774], [-5.11, 5.287, 13.767], [-6.709, 3.033, 13.69], [-8.29, 0.752, 13.696], [-8.168, 2.358, 11.469], [-7.439, -4.968, 11.469], [-1.459, -0.674, 11.469], [-4.959, 6.905, 11.469], [-6.564, 4.632, 11.469], [-1.021, 4.126, 11.469], [-2.625, 1.853, 11.469], [-4.23, -0.421, 11.469], [-5.834, -2.695, 11.469], [-2.188, 6.653, 11.469], [-3.792, 4.379, 11.469], [-5.397, 2.105, 11.469], [-7.001, -0.168, 11.469], [-6.855, 1.432, 9.246], [-8.022, 3.958, 9.246], [-2.042, 8.253, 9.246], [-3.646, 5.979, 9.246], [-5.251, 3.705, 9.246], [-7.293, -3.368, 9.246], [-1.313, 0.926, 9.246], [-2.917, -1.347, 9.246], [-4.522, -3.621, 9.246], [-8.46, -0.842, 9.246], [-2.48, 3.453, 9.246], [-4.084, 1.179, 9.246], [-5.688, -1.095, 9.246], [-5.543, 0.505, 7.0], [-6.71, 3.032, 7.0], [-8.314, 0.758, 7.0], [-2.334, 5.053, 7.0], [-3.938, 2.779, 7.0], [-5.98, -4.295, 7.0], [0.0, 0.0, 7.0], [-3.501, 7.579, 7.0], [-5.105, 5.305, 7.0], [-7.147, -1.768, 7.0], [-1.167, 2.526, 7.0], [-2.771, 0.253, 7.0], [-4.376, -2.021, 7.0]]}, "structure_after_dft": {"cell_A": [[-1.896, 9.853, 0.0], [-7.585, -6.568, 0.0], [0.0, 0.0, 26.094]], "symbols": ["Zr", "Se", "Se", "Zr", "Se", "Se", "Zr", "Se", "Se", "Zr", "Se", "Se", "Zr", "Se", "Se", "Zr", "Se", "Se", "Zr", "Se", "Se", "Pd", "Pd", "Pd", "Pd", "Pd", "Pd", "Pd", "Pd", "Pd", "Pd", "Pd", "Pd", "Pd", "Pd", "Pd", "Pd", "Pd", "Pd", "Pd", "Pd", "Pd", "Pd", "Pd", "Pd", "Pd", "Pd", "Pd", "Pd", "Pd", "Pd", "Pd", "Pd", "Pd", "Pd", "Pd", "Pd", "Pd", "Pd", "Pd", "Pd", "Pd", "Pd", "Pd", "Pd", "Pd", "Pd", "Pd", "Pd", "Pd", "Pd", "Pd", "Pd"], "positions_A": [[-12.406, -2.438, 17.491], [-12.403, -0.262, 19.066], [-10.421, -1.385, 16.033], [-14.273, 0.861, 17.509], [-14.301, 3.036, 19.065], [-12.397, 1.936, 15.836], [-10.53, 0.849, 17.512], [-10.496, 3.03, 19.07], [-8.642, 1.932, 15.895], [-12.392, 4.097, 17.512], [-12.48, 6.272, 19.121], [-10.512, 5.309, 16.035], [-6.706, 0.843, 17.491], [-6.709, 3.029, 19.043], [-4.792, 1.908, 15.894], [-8.609, 4.119, 17.501], [-8.53, 6.27, 19.124], [-6.703, 5.25, 15.894], [-10.504, 7.408, 17.769], [-10.5, 9.688, 19.121], [-8.681, 8.449, 16.034], [0.023, 0.011, 13.715], [-1.16, 2.525, 13.669], [-2.772, 0.272, 13.712], [-4.393, -2.033, 13.717], [-5.98, -4.309, 13.685], [-2.337, 5.046, 13.669], [-3.95, 2.785, 13.686], [-5.566, 0.519, 13.718], [-7.15, -1.762, 13.669], [-3.483, 7.568, 13.713], [-5.105, 5.278, 13.72], [-6.709, 3.031, 13.643], [-8.303, 0.765, 13.687], [-8.168, 2.358, 11.445], [-7.439, -4.968, 11.445], [-1.459, -0.674, 11.445], [-4.959, 6.905, 11.445], [-6.564, 4.632, 11.445], [-1.021, 4.126, 11.445], [-2.625, 1.853, 11.445], [-4.23, -0.421, 11.445], [-5.834, -2.695, 11.445], [-2.188, 6.653, 11.445], [-3.792, 4.379, 11.445], [-5.397, 2.105, 11.445], [-7.001, -0.168, 11.445], [-6.855, 1.432, 9.233], [-8.022, 3.958, 9.233], [-2.042, 8.253, 9.233], [-3.646, 5.979, 9.233], [-5.251, 3.705, 9.233], [-7.293, -3.368, 9.233], [-1.313, 0.926, 9.233], [-2.917, -1.347, 9.233], [-4.522, -3.621, 9.233], [-8.46, -0.842, 9.233], [-2.48, 3.453, 9.233], [-4.084, 1.179, 9.233], [-5.688, -1.095, 9.233], [-5.543, 0.505, 6.995], [-6.71, 3.032, 6.995], [-8.314, 0.758, 6.995], [-2.334, 5.053, 6.995], [-3.938, 2.779, 6.995], [-5.98, -4.295, 6.995], [0.0, 0.0, 6.995], [-3.501, 7.579, 6.995], [-5.105, 5.305, 6.995], [-7.147, -1.768, 6.995], [-1.167, 2.526, 6.995], [-2.771, 0.253, 6.995], [-4.376, -2.021, 6.995]]}}, {"contact_thickness": "5 planes", "contact_strains": [0.0119, 0.0119], "area_A2": 87.18, "weight": 0.5, "values": {"electron_barrier_eV": 0.421, "hole_barrier_eV": 0.621, "work_function_of_slab_underside_eV": 5.284, "vacuum_level_change_on_adding_sheet_eV": -0.092, "rigid_work_of_separation_J_per_m2": 1.347, "spacing_between_outer_planes_A": 2.247}, "largest_force_eV_per_A": 0.026, "structure_from_learned_potential": {"cell_A": [[-1.896, 9.853, 0.0], [-7.585, -6.568, 0.0], [0.0, 0.0, 28.343]], "symbols": ["Zr", "Se", "Se", "Zr", "Se", "Se", "Zr", "Se", "Se", "Zr", "Se", "Se", "Zr", "Se", "Se", "Zr", "Se", "Se", "Zr", "Se", "Se", "Pd", "Pd", "Pd", "Pd", "Pd", "Pd", "Pd", "Pd", "Pd", "Pd", "Pd", "Pd", "Pd", "Pd", "Pd", "Pd", "Pd", "Pd", "Pd", "Pd", "Pd", "Pd", "Pd", "Pd", "Pd", "Pd", "Pd", "Pd", "Pd", "Pd", "Pd", "Pd", "Pd", "Pd", "Pd", "Pd", "Pd", "Pd", "Pd", "Pd", "Pd", "Pd", "Pd", "Pd", "Pd", "Pd", "Pd", "Pd", "Pd", "Pd", "Pd", "Pd", "Pd", "Pd", "Pd", "Pd", "Pd", "Pd", "Pd", "Pd", "Pd", "Pd", "Pd", "Pd", "Pd"], "positions_A": [[-13.889, -0.949, 19.685], [-13.893, 1.269, 21.168], [-11.987, 0.068, 18.052], [-15.763, 2.314, 19.53], [-15.685, 4.422, 21.303], [-13.838, 3.525, 18.052], [-11.99, 2.306, 19.576], [-11.986, 4.471, 21.223], [-9.952, 3.389, 18.253], [-13.866, 5.642, 19.722], [-13.883, 7.83, 21.254], [-12.002, 6.699, 18.021], [-8.189, 2.339, 20.047], [-8.208, 4.641, 21.343], [-6.397, 3.355, 18.275], [-10.148, 5.638, 19.681], [-10.055, 7.84, 21.188], [-8.246, 6.657, 18.065], [-11.985, 8.862, 19.638], [-12.105, 11.029, 21.291], [-10.121, 10.146, 18.236], [-0.006, 0.001, 15.905], [-1.15, 2.514, 16.017], [-2.777, 0.23, 16.003], [-4.379, -2.017, 15.92], [-5.961, -4.3, 15.914], [-2.329, 5.075, 16.037], [-3.961, 2.768, 15.982], [-5.567, 0.489, 15.925], [-7.127, -1.756, 16.032], [-3.511, 7.599, 15.942], [-5.121, 5.314, 15.969], [-6.712, 3.034, 15.913], [-8.319, 0.76, 15.896], [-8.168, 2.358, 13.697], [-7.439, -4.968, 13.697], [-1.459, -0.674, 13.697], [-4.959, 6.905, 13.697], [-6.564, 4.632, 13.697], [-1.021, 4.126, 13.697], [-2.625, 1.853, 13.697], [-4.23, -0.421, 13.697], [-5.834, -2.695, 13.697], [-2.188, 6.653, 13.697], [-3.792, 4.379, 13.697], [-5.397, 2.105, 13.697], [-7.001, -0.168, 13.697], [-6.855, 1.432, 11.466], [-8.022, 3.958, 11.466], [-2.042, 8.253, 11.466], [-3.646, 5.979, 11.466], [-5.251, 3.705, 11.466], [-7.293, -3.368, 11.466], [-1.313, 0.926, 11.466], [-2.917, -1.347, 11.466], [-4.522, -3.621, 11.466], [-8.46, -0.842, 11.466], [-2.48, 3.453, 11.466], [-4.084, 1.179, 11.466], [-5.688, -1.095, 11.466], [-5.543, 0.505, 9.245], [-6.71, 3.032, 9.245], [-8.314, 0.758, 9.245], [-2.334, 5.053, 9.245], [-3.938, 2.779, 9.245], [-5.98, -4.295, 9.245], [0.0, 0.0, 9.245], [-3.501, 7.579, 9.245], [-5.105, 5.305, 9.245], [-7.147, -1.768, 9.245], [-1.167, 2.526, 9.245], [-2.771, 0.253, 9.245], [-4.376, -2.021, 9.245], [-4.23, -0.421, 7.0], [-5.397, 2.105, 7.0], [-7.001, -0.168, 7.0], [-1.021, 4.126, 7.0], [-2.625, 1.853, 7.0], [-6.564, 4.632, 7.0], [-8.168, 2.358, 7.0], [-2.188, 6.653, 7.0], [-3.792, 4.379, 7.0], [-5.834, -2.695, 7.0], [-7.439, -4.968, 7.0], [-1.459, -0.674, 7.0], [-4.959, 6.905, 7.0]]}, "structure_after_dft": {"cell_A": [[-1.896, 9.853, 0.0], [-7.585, -6.568, 0.0], [0.0, 0.0, 28.343]], "symbols": ["Zr", "Se", "Se", "Zr", "Se", "Se", "Zr", "Se", "Se", "Zr", "Se", "Se", "Zr", "Se", "Se", "Zr", "Se", "Se", "Zr", "Se", "Se", "Pd", "Pd", "Pd", "Pd", "Pd", "Pd", "Pd", "Pd", "Pd", "Pd", "Pd", "Pd", "Pd", "Pd", "Pd", "Pd", "Pd", "Pd", "Pd", "Pd", "Pd", "Pd", "Pd", "Pd", "Pd", "Pd", "Pd", "Pd", "Pd", "Pd", "Pd", "Pd", "Pd", "Pd", "Pd", "Pd", "Pd", "Pd", "Pd", "Pd", "Pd", "Pd", "Pd", "Pd", "Pd", "Pd", "Pd", "Pd", "Pd", "Pd", "Pd", "Pd", "Pd", "Pd", "Pd", "Pd", "Pd", "Pd", "Pd", "Pd", "Pd", "Pd", "Pd", "Pd", "Pd"], "positions_A": [[-13.859, -0.951, 19.733], [-13.875, 1.244, 21.265], [-11.965, 0.124, 18.108], [-15.772, 2.323, 19.708], [-15.686, 4.475, 21.336], [-13.857, 3.453, 18.11], [-11.977, 2.34, 19.724], [-11.976, 4.519, 21.282], [-9.992, 3.385, 18.254], [-13.849, 5.637, 19.718], [-13.867, 7.81, 21.283], [-11.975, 6.711, 18.046], [-8.184, 2.335, 19.999], [-8.188, 4.616, 21.345], [-6.368, 3.38, 18.258], [-10.11, 5.629, 19.717], [-10.076, 7.812, 21.273], [-8.204, 6.702, 18.114], [-11.97, 8.87, 19.704], [-12.054, 11.039, 21.339], [-10.083, 10.098, 18.249], [-0.009, -0.006, 15.89], [-1.154, 2.517, 15.938], [-2.778, 0.229, 15.934], [-4.379, -2.02, 15.865], [-5.971, -4.288, 15.907], [-2.335, 5.069, 15.942], [-3.955, 2.77, 15.937], [-5.542, 0.492, 15.91], [-7.125, -1.76, 15.949], [-3.515, 7.584, 15.912], [-5.125, 5.321, 15.939], [-6.711, 3.039, 15.89], [-8.307, 0.753, 15.889], [-8.168, 2.358, 13.67], [-7.439, -4.968, 13.67], [-1.459, -0.674, 13.67], [-4.959, 6.905, 13.67], [-6.564, 4.632, 13.67], [-1.021, 4.126, 13.67], [-2.625, 1.853, 13.67], [-4.23, -0.421, 13.67], [-5.834, -2.695, 13.67], [-2.188, 6.653, 13.67], [-3.792, 4.379, 13.67], [-5.397, 2.105, 13.67], [-7.001, -0.168, 13.67], [-6.855, 1.432, 11.456], [-8.022, 3.958, 11.456], [-2.042, 8.253, 11.456], [-3.646, 5.979, 11.456], [-5.251, 3.705, 11.456], [-7.293, -3.368, 11.456], [-1.313, 0.926, 11.456], [-2.917, -1.347, 11.456], [-4.522, -3.621, 11.456], [-8.46, -0.842, 11.456], [-2.48, 3.453, 11.456], [-4.084, 1.179, 11.456], [-5.688, -1.095, 11.456], [-5.543, 0.505, 9.244], [-6.71, 3.032, 9.244], [-8.314, 0.758, 9.244], [-2.334, 5.053, 9.244], [-3.938, 2.779, 9.244], [-5.98, -4.295, 9.244], [0.0, 0.0, 9.244], [-3.501, 7.579, 9.244], [-5.105, 5.305, 9.244], [-7.147, -1.768, 9.244], [-1.167, 2.526, 9.244], [-2.771, 0.253, 9.244], [-4.376, -2.021, 9.244], [-4.23, -0.421, 7.009], [-5.397, 2.105, 7.009], [-7.001, -0.168, 7.009], [-1.021, 4.126, 7.009], [-2.625, 1.853, 7.009], [-6.564, 4.632, 7.009], [-8.168, 2.358, 7.009], [-2.188, 6.653, 7.009], [-3.792, 4.379, 7.009], [-5.834, -2.695, 7.009], [-7.439, -4.968, 7.009], [-1.459, -0.674, 7.009], [-4.959, 6.905, 7.009]]}}], "notes_on_the_results": {"notes": ["the sheet is chemically bound, by over 1 J/m², so mixed states may lie in its gap, and the barriers only say where the free sheet's edges would lie"]}, "run_times": ["starting structure from the learned potential PET-MAD, 2 runs (73 to 86 atoms): 53 to 56 s each on 16 vCPUs (AMD EPYC).", "r²SCAN+rVV10 relaxation in our DFT code, 2 runs (73 to 86 atoms): 910 to 1,505 s each on 16 vCPUs (AMD EPYC, Intel Xeon).", "r²SCAN+rVV10 single point in our DFT code, 2 runs (73 to 86 atoms): 161 to 189 s each on 60 vCPUs (AMD EPYC).", "r²SCAN+rVV10 single points on the whole and its two parts in our DFT code, 2 runs (73 to 86 atoms): 127 to 182 s each on 16 vCPUs (AMD EPYC)."]}